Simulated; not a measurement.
{"formula": "MgCoPdO4", "space_group": "Imma", "property": "effective masses", "method": {"name": "r²SCAN+U without spin–orbit coupling or phonons, as the bare bands' conductivity masses, averaged over each edge's carriers at 300 K", "program": "The DFT code and BoltzTraP2 26.3.1", "known_error": "We have no test on magnets, whose masses depend strongly on the functional and the U."}, "notes": ["A carrier's mass is the harmonic mean over directions.", "The distance to the next band is the least at one k-point, among the states within 0.1 eV of the edge.", "The moments are held in their order, which a real crystal may have lost at 300 K. Another order, even of nearly the same energy, can halve or double a heavy mass.", "Values are capped at 50 mₑ. A heavier mass is only rough, and the interpolation's noise can make it far too light.", "These masses can depend strongly on the U, and with the same U two codes differed by a quarter in one of our tests. Real carriers in such a crystal may hop as small polarons, which are left out.", "The remaining notes are on the crystal's structure and ground state.", "In our tests on oxides, the gap in r²SCAN with a U missed measured ones by 0.5 eV on average, and was about as often too wide as too narrow.", "r²SCAN+U can choose the wrong magnetic order, or give one to a crystal that really has none."], "caution": "Some of these results are doubtful; see the notes after them.", "structure": {"cell": {"a": 5.886, "b": 6.019, "c": 8.754}, "sites": [["Mg", "4e", 0, 0.25, 0.6429], ["Co", "4c", 0.25, 0.25, 0.25], ["Pd", "4a", 0, 0, 0], ["O", "8h", 0, 0.0167, 0.229], ["O", "8i", 0.2288, 0.25, -0.0001]], "relaxed_in": "r²SCAN+U (U = 2.3 eV on Co)", "starting_structure": "a calculated one from the Alexandria database"}, "values": {"electron_mass_mₑ": 0.8, "electron_masses_by_direction_mₑ": {"along a": 0.77, "along b": 0.78, "along c": 0.85}, "electron_density_of_states_mass_mₑ": 1.0, "effective_density_of_conduction_states_at_300_K_per_cm3": 2.6e+19, "distance_to_the_next_conduction_band_of_its_spin_eV": 0.0, "hole_mass_mₑ": 2.2, "hole_masses_by_direction_mₑ": {"along a": 0.77, "along b": 21, "along c": "over 50"}, "hole_density_of_states_mass_mₑ": 5.7, "effective_density_of_valence_states_at_300_K_per_cm3": 3.4e+20, "distance_to_the_next_valence_band_of_its_spin_eV": 0.24}, "ground_state": {"method": "r²SCAN+U", "program": "dft", "energy_above_hull_meV_per_atom": 70, "magnetic_order": "antiferromagnetic"}, "notes_on_the_results": {"notes": ["Holes: 0.77 mₑ along a, 20.9 along b and 240 along c, with a harmonic mean of 2.23. Their density-of-states mass, with all bands and valleys, is 5.68 mₑ. At the edge's own wavevector, the next band of its spin lies 0.31 eV lower. Among the states within 0.1 eV of the edge, that vertical distance falls to about 0.24 eV.", "The gap of these bands, 0.29 eV, is well under HSE06's, 1.30, but HSE06 can overstate the gaps of such compounds, so either may be the nearer.", "The real crystal may be a metal, without these band edges.", "The magnetic cell is twice as large as the crystal's primitive cell. That folds the bands, so the next band can be the same one, brought from another wavevector."]}, "run_times": {"this_property": ["r²SCAN+U single point with band energies, 6 runs (28 atoms, 144 k-points, spin-polarised): from 35 s (bands at 45 k-points) to 93 s (bands at 248 k-points) on 16 vCPUs (AMD EPYC), summing to 7.0 min.", "BoltzTraP2, band interpolation and Boltzmann transport (28 atoms, 14 bands, 552 irreducible k-points): 28 s on 4 vCPUs (AMD EPYC).", "Together these used 1.9 vCPU-hours."]}}